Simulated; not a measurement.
{"formula": "AgZn3Al4", "space_group": "C2/m", "property": "relaxed structure and formation energy", "method": {"name": "r²SCAN", "program": "dft", "known_error": "On alloys and other crystals with few anions or none in our tests, it missed measured formation enthalpies by 0.05 eV per atom and volumes by 1.5% on average. Its competing phases and elements may have used any of our builds. Put on one zero, their energies agreed within 0.13 meV per atom in nine of ten, but about one magnetic run in fifty ended in another state."}, "notes": ["A learned potential took the relaxation's first steps, and DFT finished it. No distortion of lower symmetry was looked for, except any that an order of spins or orbitals brings, so the crystal may be unstable against one.", "The hull is built from a list of measured and predicted phases of these elements, in the same method. Most of those were relaxed by a learned potential and then loosely by DFT, which in a few left the potential's cell as it was.", "In our tests the cohesive energies of 22 transition metals missed by 0.4 eV per atom on average, and a compound carries its elements' errors in proportion.", "The states at the Fermi level are averaged over about 0.1 eV.", "A label such as Zn1 counts that element's sites, in the structure's order.", "The formation energy is relative to fcc Ag, hcp Zn and fcc Al.", "Our list of phases has no other structure of this formula, so none was compared."], "structure": {"cell": {"a": 19.309, "b": 2.826, "c": 4.729, "beta": 105.41}, "sites": [["Ag", "2a", 0, 0, 0], ["Zn", "2d", 0, 0.5, 0.5], ["Zn", "4i", 0.3748, 0, 0.0465], ["Al", "4i", 0.1243, 0, 0.4594], ["Al", "4i", 0.2481, 0, 0.2485]], "relaxed_in": "r²SCAN", "before_relaxation": {"source": "a calculated one from the Alexandria database", "space_group": "C2/m", "cell": {"a": 19.557, "b": 2.819, "c": 4.855, "beta": 104.35}, "sites": [["Ag", "2a", 0, 0, 0], ["Zn", "2d", 0, 0.5, 0.5], ["Zn", "4i", 0.3738, 0, 0.0422], ["Al", "4i", 0.1246, 0, 0.4609], ["Al", "4i", 0.2491, 0, 0.2502]]}}, "values": {"formation_energy_eV_per_atom": 0.036, "energy_above_hull_meV_per_atom": 56, "cohesive_energy_eV_per_atom": 2.67, "band_gap_eV": 0.0, "states_at_fermi_level_per_eV_per_atom": 0.33, "unenhanced_sommerfeld_coefficient_mJ_per_K2_per_mol_of_atoms": 0.78, "density_g_per_cm3": 5.5, "volume_Å3_per_atom": 15.55, "magnetic_order": "none", "dimensions_of_bonding": 3, "is_polar": false, "nearest_neighbours_Å": {"Zn–Al": 2.73, "Ag–Zn": 2.75, "Al–Al": 2.75}, "neighbours": {"Ag": "8 Zn (4 at 2.75 and 4 at 2.86 Å), 2 Al at 2.78 Å and 2 Ag at 2.83 Å [cuboctahedron]", "Zn1": "4 Ag at 2.75 Å, 4 Zn (2 at 2.77 and 2 at 2.83 Å) and 4 Al at 2.83 Å [cuboctahedron]", "Zn2": "7 Al at 2.73 to 2.85 Å, 3 Zn (1 at 2.77 and 2 at 2.83 Å) and 2 Ag at 2.86 Å [anticuboctahedron]", "Al1": "6 Zn (2 at 2.73, 2 at 2.78 and 2 at 2.83 Å), 1 Ag at 2.78 Å and 5 Al (3 at 2.83 and 2 at 2.86 Å) [anticuboctahedron]", "Al2": "9 Al at 2.75 to 2.86 Å and 3 Zn (2 at 2.80 and 1 at 2.85 Å) [cuboctahedron]"}, "lowest_mixture_of_other_formulas": [{"formula": "Al", "share_of_atoms": 0.5}, {"formula": "AgZn2", "space_group": "Fd-3m", "share_of_atoms": 0.25, "formation_energy_eV_per_atom": -0.048, "structure_is_by_analogy": true}, {"formula": "AgZn5", "space_group": "P-62m", "share_of_atoms": 0.25, "formation_energy_eV_per_atom": -0.032, "structure_is_from": "OQMD"}], "energy_above_that_mixture_meV_per_atom": 56}, "notes_on_the_results": {"notes": ["No lower state came from starting with parallel spins."]}, "run_times": {"relaxation_and_ground_state": ["The learned potential PET-MAD, first guess at the structure, which DFT may not use (8 atoms): 16 s on 4 vCPUs (AMD EPYC).", "r²SCAN single point, 2 runs (8 atoms): 10 s (80 k-points, spin-polarised) and 10 s (320 k-points, light settings) on 4 vCPUs (AMD EPYC).", "r²SCAN single point, 3 runs (8 atoms): from 7 s (320 k-points, spin-polarised, light settings) to 11 s (784 k-points) on 16 vCPUs (AMD EPYC), summing to 27 s.", "r²SCAN relaxation, 2 runs (8 atoms): 8 s (320 k-points, 5 steps) and 20 s (784 k-points, 8 steps) on 16 vCPUs (AMD EPYC).", "r²SCAN single point with band energies (8 atoms, 405 k-points, bands at 477 k-points): 9 s on 16 vCPUs (AMD EPYC).", "Together these used 19 vCPU-minutes."]}}